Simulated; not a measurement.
{"formula": "Sr3LaZnRuO8", "space_group": "Amm2", "property": "piezoelectric response", "method": {"name": "r²SCAN, from the Berry phases and stresses of strained cells, the Born charges and the vibrations at Γ, at 0 K", "program": "dft", "known_error": "In our tests of r²SCAN on three crystals like wurtzite, d₃₃ was 2 to 20% from the measured one, and a soft crystal's coefficients, or those whose electrons' and atoms' parts largely cancel, can be much further off; none of those tests was on a magnet."}, "notes": ["The remaining notes are on the crystal's structure and ground state.", "r²SCAN can choose the wrong magnetic order, or give one to a crystal that really has none."], "caution": "Some of these results are doubtful; see the notes after them.", "structure": {"cell": {"a": 5.56, "b": 5.541, "c": 12.577}, "sites": [["Sr", "2a", 0, 0, 0], ["Sr", "2a", 0, 0, 0.2842], ["Sr", "2b", 0.5, 0, 0.4975], ["La", "2b", 0.5, 0, 0.7844], ["Zn", "2b", 0.5, 0, 0.1411], ["Ru", "2a", 0, 0, 0.6394], ["O", "2a", 0, 0, 0.4828], ["O", "2a", 0, 0, 0.8019], ["O", "2b", 0.5, 0, 0.3087], ["O", "2b", 0.5, 0, 0.9638], ["O", "8f", 0.2454, 0.2427, 0.643]], "relaxed_in": "r²SCAN", "starting_structure": "a calculated one from the Materials Project"}, "values": {"largest_longitudinal_e_C_per_m2": null, "largest_longitudinal_d_pC_per_N": null, "largest_shear_d_pC_per_N": null, "size_of_hydrostatic_d_pC_per_N": null, "largest_longitudinal_g_mV_m_per_N": null, "largest_thickness_coupling_k2_percent": null, "largest_shear_thickness_coupling_k2_percent": null, "largest_clamped_film_e31f_C_per_m2": null, "largest_harvesting_figure_GPa": null, "e_C_per_m2": null, "d_pC_per_N": null}, "ground_state": {"method": "r²SCAN", "program": "dft", "energy_above_hull_meV_per_atom": 0, "magnetic_order": "antiferromagnetic"}, "notes_on_the_results": {"notes": ["No reliable coefficients were found. A vibration at Γ is imaginary, at 96i cm⁻¹, so in r²SCAN the crystal would distort, unless zero-point motion or heat holds it. The response to a strain is given only at a minimum. That vibration's kinetic energy is 55% O and 42% La. Moving the atoms along the vibration at 96i cm⁻¹ would lower the space group to Pm.", "The remaining notes are on the crystal's structure and ground state.", "Without a U, the gap in r²SCAN of a compound with moments on an open d shell can be several times too narrow.", "The ground state leaves out spin–orbit coupling, which is strong on Ru, and can change or remove the moments, and with them the order and any gap."]}, "run_times": {"this_property": ["r²SCAN finite-difference Γ-point phonons with their ground state (28 atoms, 36 k-points, spin-polarised): 11 min on 16 vCPUs (AMD EPYC).", "r²SCAN single point with Berry-phase polarisation, 53 runs (28 atoms, 80 k-points, spin-polarised): 30 to 72 s each on 16 vCPUs (AMD EPYC), summing to 42 min.", "HSE06 single point (28 atoms, 12 k-points, spin-polarised): 44 s on 16 vCPUs (AMD EPYC).", "HSE06 DFPT permittivity and Born charges with their ground state (28 atoms, 12 k-points, further k-points of its own for the field's response, spin-polarised): 8.4 min on 32 vCPUs (AMD EPYC).", "Together these used 19 vCPU-hours."]}}